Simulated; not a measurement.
{"formula": "CeAcN2I", "space_group": "P2_1/m", "property": "electric field gradients and quadrupole couplings", "method": {"name": "r²SCAN+rVV10", "program": "dft", "known_error": "In our tests on 74 crystals, 83 quadrupole couplings of various elements lay typically 10% from the measured ones, and within 25% four times in five, though small ones can be far off."}, "notes": ["The gradients are for atoms at rest. Vzz is the tensor's principal value of largest size. A coupling is the size of eQVzz/h, for the isotope's tabulated quadrupole moment Q (Stone, IAEA, INDC(NDS)-0833, 2021). A site's number counts its element's sites in the structure's order.", "Spin–orbit coupling is left out, which can move the gradients at and beside Ce and I. In our tests it moved some heavy elements' by next to nothing, and Bi's in Bi₂Se₃ by over half.", "We haven't compared a gradient at Ac with measurement, so the known error doesn't cover it.", "The remaining notes are on the crystal's structure and ground state.", "The gap in r²SCAN+rVV10 is typically 20 to 30% too narrow, by our tests."], "caution": "Some of these results are doubtful; see the notes after them.", "structure": {"cell": {"a": 7.55, "b": 4.295, "c": 8.307, "beta": 106.72}, "sites": [["Ce", "2e", 0.1305, 0.25, 0.4072], ["Ac", "2e", 0.169, 0.25, 0.9221], ["N", "2e", 0.9874, 0.25, 0.6075], ["N", "2e", 0.9971, 0.25, 0.1406], ["I", "2e", 0.5438, 0.25, 0.7401]], "relaxed_in": "r²SCAN+rVV10", "starting_structure": "a calculated one from the Alexandria database"}, "values": {"sites": {"Ce": {"Vzz_1e21_V_per_m2": 22.4, "asymmetry": 0.17}, "Ac": {"Vzz_1e21_V_per_m2": 25.0, "asymmetry": 0.07}, "N1": {"Vzz_1e21_V_per_m2": 1.53, "asymmetry": 0.3, "isotope": "14N", "quadrupole_coupling_size_MHz": 0.758, "highest_NQR_line_MHz": 0.626}, "N2": {"Vzz_1e21_V_per_m2": 1.41, "asymmetry": 0.51, "isotope": "14N", "quadrupole_coupling_size_MHz": 0.698, "highest_NQR_line_MHz": 0.612}, "I": {"Vzz_1e21_V_per_m2": -5.43, "asymmetry": 0.93, "Vzz_axis": "along b", "isotope": "127I", "quadrupole_coupling_size_MHz": 90.4, "highest_NQR_line_MHz": 24.2}}}, "ground_state": {"method": "r²SCAN+rVV10", "program": "dft", "energy_above_hull_meV_per_atom": 0, "magnetic_order": "none"}, "notes_on_the_results": {"notes": ["By Löwdin's projections, I's p orbital along the axis of Vzz holds 1.80 electrons, and the two across it 1.74 each on average. These counts move charge from anions to cations, so they compare only between sites with like neighbours, and to about 0.03 electron. In our tests an imbalance of under 0.2 electron followed the gradient poorly.", "Where the asymmetry is near 1, Vzz's sign and axis say little."]}, "run_times": {"this_property": ["r²SCAN+rVV10 single point with electric field gradients (10 atoms, 144 k-points): 94 s on 4 vCPUs (Intel Xeon).", "r²SCAN+rVV10 single point (10 atoms, 144 k-points): 98 s on 4 vCPUs (Intel Xeon).", "Together these used 13 vCPU-minutes."]}}